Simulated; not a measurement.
{"formula": "Sr5SeS4", "space_group": "C2/m", "property": "relaxed structure and formation energy", "method": {"name": "r²SCAN+rVV10", "program": "dft", "known_error": "On compounds with a large volume per atom in our tests, it missed measured formation enthalpies by 0.06 eV per atom and volumes by 1.7% on average. Its competing phases and elements may have used any of our builds. Put on one zero, their energies agreed within 0.13 meV per atom in nine of ten, but about one magnetic run in fifty ended in another state."}, "notes": ["A learned potential took the relaxation's first steps, and DFT finished it. No distortion of lower symmetry was looked for, except any that an order of spins or orbitals brings, so the crystal may be unstable against one.", "The hull is built from a list of measured and predicted phases of these elements, in the same method. Most of those were relaxed by a learned potential and then loosely by DFT, which in a few left the potential's cell as it was.", "A label such as Sr1 counts that element's sites, in the structure's order.", "The formation energy is relative to fcc Sr (ferromagnetic in r²SCAN+rVV10, unlike the real metal; the moments lower that metal by about 8 meV per Sr atom), trigonal Se and orthorhombic S₈.", "Our list of phases has no other structure of this formula, so none was compared.", "The gap in r²SCAN+rVV10 is typically 20 to 30% too narrow, by our tests."], "values": {"formation_energy_eV_per_atom": -2.464, "energy_above_hull_meV_per_atom": 5, "cohesive_energy_eV_per_atom": 4.94, "band_gap_eV": 2.73, "gap_is_direct": false, "least_direct_gap_eV": 3.1, "density_g_per_cm3": 3.85, "volume_Å3_per_atom": 27.84, "magnetic_order": "none", "dimensions_of_bonding": 3, "is_polar": false, "nearest_neighbours_Å": {"Sr–S": 3.0, "Sr–Se": 3.07}, "neighbours": {"Sr1": "6 S at 3.02 Å [SrS₆ octahedron]", "Sr2": "5 S (1 at 3.00, 2 at 3.02 and 2 at 3.03 Å) and 1 Se at 3.07 Å [SrS₅Se octahedron]", "Sr3": "4 S (2 at 3.00, 1 at 3.03 and 1 at 3.04 Å) and 2 Se at 3.08 Å [SrS₄Se₂ octahedron]", "Se": "6 Sr (2 at 3.07 and 4 at 3.08 Å)", "S1": "6 Sr (2 at 3.00, 3 at 3.02 and 1 at 3.04 Å)", "S2": "6 Sr (1 at 3.00, 2 at 3.02 and 3 at 3.03 Å)"}, "lowest_mixture_of_other_formulas": [{"formula": "SrS", "space_group": "Fm-3m", "share_of_atoms": 0.8, "formation_energy_eV_per_atom": -2.489, "structure_is_from": "the Materials Project"}, {"formula": "SrSe", "space_group": "Fm-3m", "share_of_atoms": 0.2, "formation_energy_eV_per_atom": -2.388, "structure_is_from": "the Materials Project"}], "energy_above_that_mixture_meV_per_atom": 5}, "structure": {"cell": {"a": 14.216, "b": 4.285, "c": 10.502, "beta": 119.5}, "sites": [["Sr", "2a", 0, 0, 0], ["Sr", "4i", 0.2019, 0, 0.8045], ["Sr", "4i", 0.3969, 0, 0.6034], ["Se", "2c", 0, 0, 0.5], ["S", "4i", 0.2007, 0, 0.2981], ["S", "4i", 0.4008, 0, 0.0996]], "relaxed_in": "r²SCAN+rVV10", "before_relaxation": {"source": "a calculated one from the Alexandria database", "space_group": "C2/m", "cell": {"a": 14.337, "b": 4.32, "c": 10.592, "beta": 119.51}, "sites": [["Sr", "2a", 0, 0, 0], ["Sr", "4i", 0.202, 0, 0.8046], ["Sr", "4i", 0.3969, 0, 0.6037], ["Se", "2c", 0, 0, 0.5], ["S", "4i", 0.2005, 0, 0.2981], ["S", "4i", 0.4006, 0, 0.0993]]}}, "notes_on_the_results": {"notes": ["Through its 6 S, Sr1 shares edges with 12 Sr, and corners with 6 Sr (Sr–S–Sr 178 to 179°). Through its 1 Se and 5 S, Sr2 shares edges with 12 Sr, and corners with 6 Sr (Sr–S/Se–Sr 179 to 180°). Through its 2 Se and 4 S, Sr3 shares edges with 12 Sr, and corners with 6 Sr (Sr–S/Se–Sr 178 to 180°).", "The relaxed crystal is itself among the listed phases, one from Alexandria.", "No moments survive from a start with parallel spins.", "The band gap is indirect, from Γ to the zone-boundary point k = (0.5, 0.5, 0). The least direct gap lies at the zone-boundary point k = (1, 0, 0). Here k is in the reciprocal axes of the conventional cell."]}, "run_times": {"relaxation_and_ground_state": ["The learned potential PET-MAD, first guess at the structure, which DFT may not use (10 atoms): 10 s on 4 vCPUs (Intel Xeon).", "r²SCAN+rVV10 single point (10 atoms, 36 k-points, spin-polarised): 12 s on 4 vCPUs (AMD EPYC).", "r²SCAN+rVV10 single point (10 atoms, 144 k-points): 8 s on 16 vCPUs (AMD EPYC).", "r²SCAN+rVV10 relaxation (10 atoms, 36 k-points, 5 steps): 10 s on 16 vCPUs (AMD EPYC).", "r²SCAN+rVV10 single point with band energies (10 atoms, 36 k-points, bands at 86 k-points): 9 s on 16 vCPUs (AMD EPYC).", "r²SCAN+rVV10 single point with band energies (10 atoms, 36 k-points, bands at 33 k-points): 15 s on 4 vCPUs (AMD EPYC).", "Together these used 9.7 vCPU-minutes."]}}